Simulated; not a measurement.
{"formula": "LaNdH2I4", "space_group": "P-6m2", "property": "relaxed structure and formation energy", "method": {"name": "r²SCAN+rVV10", "program": "our DFT code", "known_error": "On layered crystals in our tests, it missed measured formation enthalpies by 0.08 eV per atom and volumes by 1.9% on average. Its competing phases and elements may have used any of our builds. Put on one zero, their energies agreed within 0.13 meV per atom in nine of ten, but about one magnetic run in fifty ended in another state."}, "notes": ["A learned potential took the relaxation's first steps, and DFT finished it. No distortion of lower symmetry was looked for, except any that an order of spins or orbitals brings, so the crystal may be unstable against one.", "The values with spin–orbit coupling rest on a further run, with no atom moved. All the others leave it out. In our tests on six compounds, our DFT code and VASP differed by 0.01 eV per atom on average in the coupling's effect on the formation energy.", "The hull is built from a list of measured and predicted phases of these elements, in the same method. Most of those were relaxed by a learned potential and then loosely by DFT, which in a few left the potential's cell as it was.", "The formation energy leaves out zero-point energy, which matters with so much hydrogen.", "A label such as H1 counts that element's sites, in the structure's order.", "Our list of phases has no other structure of this formula, so none was compared.", "Nd is calculated as trivalent, with its 4f electrons held in the core, so their moment and levels are left out. Its PAW file is pslibrary's, regenerated with an added f projector that was set by agreement with VASP.", "Holding 4f in the core leaves false steps in formation energy from one lanthanide to the next. The energy above the hull mostly cancels these steps. A frozen 4f shell overstates the lanthanides' contraction. In our r²SCAN tests against measured cells, insulators' volumes were typically 2% too large with Pr or Nd and 1 to 2% too small with Dy to Tm, against 0.5% too large with Y, La or Lu.", "The gap in r²SCAN+rVV10 is usually too narrow, but the 4f levels that are left out, above all Pr's and Tb's, can really lie inside a wide gap, and make the real one narrower still.", "With spin–orbit coupling a gap in r²SCAN+rVV10 is usually too narrow, so it needn't be nearer the real one than the gap without.", "Its values with spin–orbit coupling are our DFT code's without it, plus the changes that VASP finds in r²SCAN, since our DFT code can't add it with our PAW files that hold 4f electrons in the core."], "structure": {"cell": {"a": 4.164, "c": 15.546}, "sites": [["La", "1a", 0, 0, 0], ["Nd", "1b", 0, 0, 0.5], ["H", "1c", "1/3", "2/3", 0], ["H", "1f", "2/3", "1/3", 0.5], ["I", "2h", "1/3", "2/3", 0.3621], ["I", "2i", "2/3", "1/3", 0.1416]], "relaxed_in": "r²SCAN+rVV10", "before_relaxation": {"source": "a calculated one from the Open Quantum Materials Database", "space_group": "P-6m2", "cell": {"a": 4.182, "c": 16.607}, "sites": [["La", "1a", 0, 0, 0], ["Nd", "1b", 0, 0, 0.5], ["H", "1c", "1/3", "2/3", 0], ["H", "1f", "2/3", "1/3", 0.5], ["I", "2h", "1/3", "2/3", 0.3706], ["I", "2i", "2/3", "1/3", 0.1324]]}}, "values": {"formation_energy_eV_per_atom": -1.477, "energy_above_hull_meV_per_atom": 3, "band_gap_eV": 3.17, "gap_is_direct": true, "least_direct_gap_eV": 3.17, "density_g_per_cm3": 5.64, "volume_Å3_per_atom": 29.18, "magnetic_order_without_4f_moments": "none", "formation_energy_with_spin_orbit_eV_per_atom": -1.46, "band_gap_with_spin_orbit_eV": 3.04, "least_direct_gap_with_spin_orbit_eV": 3.04, "dimensions_of_bonding": 2, "is_polar": false, "nearest_neighbours_Å": {"La–H": 2.4, "Nd–H": 2.4, "Nd–I": 3.22, "La–I": 3.26}, "neighbours": {"La": "3 H at 2.40 Å and 6 I at 3.26 Å [LaH₃I₆ tricapped trigonal prism]", "Nd": "3 H at 2.40 Å and 6 I at 3.22 Å", "H1": "3 La at 2.40 Å", "H2": "3 Nd at 2.40 Å", "I1": "3 Nd at 3.22 Å", "I2": "3 La at 3.26 Å"}, "lowest_mixture_of_other_formulas": [{"formula": "LaHI2", "space_group": "P6_3/mmc", "share_of_atoms": 0.5, "formation_energy_eV_per_atom": -1.515, "structure_is_by_analogy": true}, {"formula": "NdHI2", "space_group": "P6_3/mmc", "share_of_atoms": 0.5, "formation_energy_eV_per_atom": -1.443, "structure_is_from": "OQMD"}], "energy_above_that_mixture_meV_per_atom": 3}, "notes_on_the_results": {"notes": ["Through its 3 H and 6 I, La shares faces with 6 La. Through its 3 H and 6 I, Nd shares faces with 6 Nd.", "The strongest bonds, judged by their lengths, form layers, and the shortest contact between those is I–I at 4.19 Å.", "The formation energy is relative to double hcp La, double hcp Nd, H₂ molecules and solid I₂.", "No moments survive from a start with parallel spins.", "The band gap is direct, at Γ.", "In VASP's r²SCAN, the gap with spin–orbit coupling is 3.06 eV, against 3.19 eV without it. Its band edges weren't searched for again with spin–orbit coupling, so its gap with that may be too wide."]}, "run_times": {"relaxation_and_ground_state": ["The learned potential PET-OMat, first guess at the structure, which DFT may not use (8 atoms): 11 s on 4 vCPUs (AMD EPYC).", "Our DFT code, r²SCAN+rVV10 single point (8 atoms, 72 k-points, spin-polarised): 21 s on 4 vCPUs (Intel Xeon).", "Our DFT code, r²SCAN+rVV10 relaxation (8 atoms, 72 k-points, 7 steps): 30 s on 4 vCPUs (Intel Xeon).", "Our DFT code, r²SCAN+rVV10 relaxation (8 atoms, 243 k-points, 3 steps): 16 s on 16 vCPUs (Intel Xeon).", "Our DFT code, r²SCAN+rVV10 single point with band energies, 3 runs (8 atoms, 72 k-points): from 12 s (bands at 3 k-points) to 23 s (bands at 46 k-points) on 4 vCPUs (Intel Xeon), summing to 47 s."]}}